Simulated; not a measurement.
{"formula": "C11H9F2N3O", "space_group": "P-1", "property": "refractive index and optical absorption", "method": {"name": "r²SCAN+rVV10 by independent particles, moved to HSE06's gap, without excitons, local fields, phonons or spin–orbit coupling", "program": "dft", "known_error": "In our tests on three crystals of molecules or rare-gas atoms the refractive index was 6 to 9% too high, partly because their relaxed cells are denser than the measured ones."}, "notes": ["Local fields, which are strong in a molecule or a molecular ion, would lower the index most along its bonds, and can halve the birefringence, though they hardly changed a carbonate's.", "The onsets rest on HSE06's gap, which is too narrow in such crystals, and leave out excitons, which lower a real edge and so take back much of that error, or reverse it. In our two tests, that gap lay 0.3 and 0.4 eV above the measured edge of absorption.", "Coordinates of k are in the reciprocal axes of the conventional cell.", "The remaining notes are on the crystal's structure and ground state.", "In a crystal of molecules, the gap in r²SCAN+rVV10 was typically 35 to 45% narrower than by G₀W₀ in our tests."], "structure": {"cell": {"a": 6.777, "b": 7.336, "c": 11.017, "alpha": 103.58, "beta": 89.84, "gamma": 110.63}, "sites": [["C", "2i", 0.0449, 0.2012, 0.2367], ["C", "2i", 0.0463, 0.2357, 0.1089], ["C", "2i", 0.0734, 0.2912, 0.868], ["C", "2i", 0.0943, 0.8092, 0.5551], ["C", "2i", 0.1195, 0.7431, 0.0816], ["C", "2i", 0.1276, 0.7687, 0.9613], ["C", "2i", 0.1354, 0.7895, 0.6857], ["C", "2i", 0.236, 0.2689, 0.0512], ["C", "2i", 0.253, 0.2976, 0.9314], ["C", "2i", 0.342, 0.8672, 0.3862], ["C", "2i", 0.4557, 0.6352, 0.3854], ["H", "2i", 0.0617, 0.298, 0.4866], ["H", "2i", 0.1014, 0.9612, 0.5588], ["H", "2i", 0.1584, 0.6481, 0.682], ["H", "2i", 0.258, 0.7497, 0.1339], ["H", "2i", 0.2818, 0.9097, 0.732], ["H", "2i", 0.3081, 0.9923, 0.3679], ["H", "2i", 0.371, 0.2702, 0.1042], ["H", "2i", 0.3981, 0.3206, 0.8853], ["H", "2i", 0.4589, 0.4662, 0.6371], ["O", "2i", 0.1927, 0.1682, 0.2779], ["N", "2i", 0.2542, 0.7743, 0.4745], ["N", "2i", 0.3252, 0.6237, 0.4754], ["N", "2i", 0.4712, 0.7827, 0.3271], ["F", "2i", 0.0873, 0.32, 0.7516], ["F", "2i", 0.3159, 0.802, 0.9128]], "relaxed_in": "r²SCAN+rVV10", "starting_structure": "a measured one from the Crystallography Open Database"}, "values": {"refractive_index_at_long_wavelengths": 1.72, "electronic_permittivity": 2.95, "refractive_index_at_589_nm": 1.75, "refractive_index_at_589_nm_by_polarisation": {"at 39° from b": 1.54, "at 9° from a": 1.8, "at 15° from c": 1.9}, "birefringence_at_long_wavelengths": 0.325, "birefringence_at_589_nm": 0.366, "abbe_number": 26, "onset_of_direct_absorption_at_1_per_μm_eV": 4.5, "onset_above_band_gap_eV": 0.02, "onset_of_direct_absorption_at_10_per_μm_eV": 4.8, "direct_absorption_at_589_nm_per_μm": 0, "efficiency_of_an_ideal_solar_cell_0.5_μm_thick_by_direct_absorption_percent": 0.0}, "ground_state": {"method": "r²SCAN+rVV10", "program": "dft", "energy_above_hull_meV_per_atom": 327, "magnetic_order": "none"}, "notes_on_the_results": {"notes": ["Every transition is moved up by 0.97 eV, which makes the least direct gap 4.50 eV, as in HSE06. The band gap in HSE06 is 4.47 eV, and without phonons nothing is absorbed between the two.", "The transition across r²SCAN+rVV10's least direct gap, at a point near k = (0.35, −0.37, 0.17), is weak: its Kane energy 2|p|²/m is 0.04 eV, as a mean over polarisations. The first transition at that point whose mean Kane energy is 1 eV or more lies 0.39 eV higher.", "Some polarisation reaches 1 per μm at 4.50 eV, and at 4.80 eV all of them do, a spread of 0.31 eV. The first polarisation lies at 14° from c and the last at 31° from b, 87° apart.", "Up to 11 eV, the mean ε₂, smoothed by 0.1 eV, has 5 peaks, of which the lowest in energy and the most prominent are 3.0 at 5.0 eV, 2.8 at 5.4 eV, 2.7 at 6.4 eV and 2.4 at 7.5 eV.", "The remaining notes are on the crystal's structure and ground state.", "Its volume ends 8% smaller than in the measured structure from which it began. The calculation leaves out thermal and zero-point expansion."]}, "run_times": {"this_property": ["HSE06 single point with band energies (52 atoms, 18 k-points, bands at 9 k-points): 34 s on 16 vCPUs (AMD EPYC).", "r²SCAN+rVV10 single point with independent-particle optics (52 atoms, 40 k-points, 211 bands, k·p interpolation between the k-points): 46 s on 16 vCPUs (AMD EPYC).", "r²SCAN+rVV10 single point with independent-particle optics (52 atoms, 40 k-points, 1 k-point for the optics, 78 empty bands): 28 s on 16 vCPUs (AMD EPYC).", "Together these used 29 vCPU-minutes."]}}